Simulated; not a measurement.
{"formula": "Sr3Ca2Pt2", "space_group": "C2/m", "property": "relaxed structure and formation energy", "method": {"name": "r²SCAN", "program": "our DFT code", "known_error": "On alloys and other crystals with few anions or none in our tests, it missed measured formation enthalpies by 0.05 eV per atom and volumes by 1.5% on average. Its competing phases and elements may have used any of our builds. Put on one zero, their energies agreed within 0.13 meV per atom in nine of ten, but about one magnetic run in fifty ended in another state."}, "notes": ["A learned potential took the relaxation's first steps, and DFT finished it. No distortion of lower symmetry was looked for, except any that an order of spins or orbitals brings, so the crystal may be unstable against one.", "The values with spin–orbit coupling rest on a further run, with no atom moved. All the others leave it out. In our tests on six compounds, our DFT code and VASP differed by 0.01 eV per atom on average in the coupling's effect on the formation energy.", "The hull is built from a list of measured and predicted phases of these elements, in the same method. Most of those were relaxed by a learned potential and then loosely by DFT, which in a few left the potential's cell as it was.", "In our tests the cohesive energies of 22 transition metals missed by 0.4 eV per atom on average, and a compound carries its elements' errors in proportion.", "The states at the Fermi level are averaged over about 0.1 eV.", "A label such as Sr1 counts that element's sites, in the structure's order.", "The formation energy is relative to fcc Sr (ferromagnetic in r²SCAN, unlike the real metal; the moments lower that metal by about 8 meV per Sr atom), fcc Ca and fcc Pt.", "Our list of phases has no other structure of this formula, so none was compared."], "structure": {"cell": {"a": 13.679, "b": 4.186, "c": 8.679, "beta": 110.23}, "sites": [["Sr", "2a", 0, 0, 0], ["Sr", "4i", 0.1287, 0, 0.4358], ["Ca", "4i", 0.3163, 0, 0.1654], ["Pt", "4i", 0.3183, 0, 0.7964]], "relaxed_in": "r²SCAN", "before_relaxation": {"source": "a calculated one from the Alexandria database", "space_group": "C2/m", "cell": {"a": 13.639, "b": 4.208, "c": 8.722, "beta": 110.37}, "sites": [["Sr", "2a", 0, 0, 0], ["Sr", "4i", 0.1288, 0, 0.4376], ["Ca", "4i", 0.318, 0, 0.166], ["Pt", "4i", 0.3187, 0, 0.7962]]}}, "values": {"formation_energy_eV_per_atom": -0.648, "energy_above_hull_meV_per_atom": 32, "cohesive_energy_eV_per_atom": 3.64, "band_gap_eV": 0.0, "states_at_fermi_level_per_eV_per_atom": 0.32, "unenhanced_sommerfeld_coefficient_mJ_per_K2_per_mol_of_atoms": 0.76, "density_g_per_cm3": 5.22, "volume_Å3_per_atom": 33.31, "magnetic_order": "none", "formation_energy_with_spin_orbit_eV_per_atom": -0.614, "band_gap_with_spin_orbit_eV": 0.0, "states_at_fermi_level_with_spin_orbit_per_eV_per_atom": 0.32, "dimensions_of_bonding": 3, "is_polar": false, "nearest_neighbours_Å": {"Ca–Pt": 2.88, "Sr–Pt": 3.16}, "neighbours": {"Sr1": "4 Pt at 3.26 Å, 2 Sr at 3.58 Å and 4 Ca at 3.91 Å", "Sr2": "3 Pt (2 at 3.16 and 1 at 3.30 Å), 4 Sr (1 at 3.58, 2 at 3.75 and 1 at 4.04 Å) and 3 Ca (2 at 3.89 and 1 at 4.03 Å)", "Ca": "3 Pt (2 at 2.88 and 1 at 3.21 Å), 2 Ca at 3.51 Å and 4 Sr (2 at 3.89 and 2 at 3.91 Å)", "Pt": "3 Ca (2 at 2.88 and 1 at 3.21 Å) and 5 Sr (2 at 3.16, 2 at 3.26 and 1 at 3.30 Å)"}, "lowest_mixture_of_other_formulas": [{"formula": "Ca7Pt3", "space_group": "Pnma", "share_of_atoms": 0.408, "formation_energy_eV_per_atom": -0.769, "structure_is_by_analogy": true}, {"formula": "Sr7Pt3", "space_group": "Pnma", "share_of_atoms": 0.306, "formation_energy_eV_per_atom": -0.664, "structure_is_from": "the Materials Project"}, {"formula": "Sr3Pt", "space_group": "P6_322", "share_of_atoms": 0.286, "formation_energy_eV_per_atom": -0.571, "structure_is_from": "OQMD"}], "energy_above_that_mixture_meV_per_atom": 32}, "notes_on_the_results": {"notes": ["The relaxed crystal is itself among the listed phases, one from Alexandria.", "No moments survive from a start with parallel spins."]}, "run_times": {"relaxation_and_ground_state": ["The learned potential PET-MAD, first guess at the structure, which DFT may not use (7 atoms): 11 s on 4 vCPUs (AMD EPYC).", "Our DFT code, r²SCAN single point, 3 runs (7 atoms): from 8 s (144 k-points, light settings) to 36 s (144 k-points, spin-polarised, light settings) on 4 vCPUs, summing to 74 s.", "Our DFT code, r²SCAN single point (7 atoms, 441 k-points): 21 s on 16 vCPUs (Intel Xeon).", "Our DFT code, r²SCAN relaxation (7 atoms, 200 k-points, 5 steps): 10 s on 16 vCPUs (AMD EPYC).", "Our DFT code, r²SCAN single point with band energies (7 atoms, 225 k-points, bands at 282 k-points): 13 s on 16 vCPUs (Intel Xeon).", "Our DFT code, r²SCAN single point with density of states (7 atoms, 108 k-points, 864-point k-mesh for the density of states): 8 s on 16 vCPUs (AMD EPYC).", "Our DFT code, r²SCAN+SOC single point with density of states (7 atoms, 108 k-points, 864-point k-mesh for the density of states): 20 s on 16 vCPUs (AMD EPYC).", "Together these used 25 vCPU-minutes."]}}